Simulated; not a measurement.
{"material": "amorphous Nd₀.₆Si₀.₄O₁.₇ on 4H-SiC", "family": "amorphous insulators on GaN and silicon carbide", "design": {"channel": "4H-SiC", "host": "Nd", "guest": "Si", "share": 0.4, "nitrogen": 0}, "what": "one periodic stack of amorphous Nd₀.₆Si₀.₄O₁.₇ and 4H-SiC(0001), with two interfaces", "formula": "Nd22C120H24O75Si135", "method": "Quenched from the melt with the learned potential PET-MAD, and partly relaxed in r²SCAN (our DFT code) with the channel's inner planes held. The barriers use this stack's line-up, HSE06 edges for the channel, and dielectric-dependent PBE0 edges for the vibrating glass. The channel is two mirrored halves, whose backs are capped with hydrogen and face each other across a gap.", "check_against_measurements": {"summary": "Barriers for holes were compared with 18 photoemission values from three groups, mostly of simple oxides on GaN. A change of insulator within one group's values was 0.63 eV off, against 1.03 eV for predicting no change, but among the metal oxides alone it was hardly better than predicting no change. Barriers for electrons failed the same check (1.6 eV off, no better than no change), and oxynitrides, the interface's own dipole and the other properties are unchecked.", "properties": {"barrier for holes": {"bar": "missed, with an error in a change of 0.63 eV, where 0.5 was allowed and predicting no change gives 1.03", "least_change_taken_as_resolved": "0.65 eV"}}, "failed": {"barrier for electrons": "an error in a change of 1.63 eV, against a bar of 0.50 and 1.60 for predicting no change"}}, "known_limit": "Against 12 measured cases on GaN and SiC, ten of this method's conduction edges were within about 0.8 eV, as often high as low. MgO's was about 3 eV too low, and that of an oxide of Al and Ti 1.5 eV too high. So a change in the barrier for electrons between insulators was no better than predicting none. Where our DFT code holds a lanthanide's 4f shell in the core, it uses pslibrary's PAW files with an added f projector. That projector was set by agreement with VASP, so a repeat in VASP isn't wholly independent.", "caveats": ["The learned potential treated Nd as La. DFT has Nd with its 4f shell in the core, so the edges leave out any 4f levels.", "By our own rule, a cell is partly crystallised if its cations' strongest Bragg peak is over half a perfect crystal's. Glassy ones have 0.15 to 0.4 of it, and some lie between.", "The hybrid's gaps of these glasses can miss those of real films by about 2 eV either way. Silica's is 9.9 eV against a measured 8.9 (Afanas'ev and Stesmans, 2000), and MgO's barriers on GaN are 2.3 eV for holes and 0.1 for electrons, against a measured 1.2 and 2.8 (Supardan and colleagues, 2019)."], "quench_ps": 13.8, "partly_crystallised": false, "strongest_bragg_peak_of_the_cations": 0.301, "barriers_ev": {"electrons": 1.933, "holes": 1.454}, "r2scan_gap_at_one_k_point_ev": 3.123, "largest_force_left_ev_angstrom": 0.209, "structure_from_learned_potential": {"lattice_angstrom": [[9.228, 5.328, 0.0], [-9.228, 5.328, 0.0], [0.0, 0.0, 46.441]], "sites_fractional": [["Si", 0.9963, 0.4972, 0.5905], ["Si", 0.1691, 0.836, 0.5882], ["Si", 0.0041, 0.0034, 0.5886], ["Si", 0.169, 0.3361, 0.5892], ["Si", 0.3339, 0.6673, 0.5879], ["Si", 0.3327, 0.1687, 0.5914], ["Si", 0.4996, 0.5035, 0.59], ["Si", 0.6656, 0.8345, 0.5898], ["Si", 0.5015, 0.0007, 0.5911], ["Si", 0.6653, 0.3405, 0.5906], ["Si", 0.8381, 0.6727, 0.5886], ["Si", 0.8352, 0.1728, 0.5908], ["C", 0.165, 0.6654, 0.5773], ["C", 0.3357, 0.0028, 0.577], ["C", 0.1678, 0.1684, 0.5761], ["C", 0.3351, 0.5023, 0.5756], ["C", 0.501, 0.835, 0.5759], ["C", 0.4976, 0.3362, 0.5771], ["C", 0.6686, 0.669, 0.5769], ["C", 0.8336, 0.0027, 0.5784], ["C", 0.6675, 0.1711, 0.5776], ["C", 0.8347, 0.5039, 0.5767], ["C", 0.0027, 0.837, 0.5751], ["C", 0.0005, 0.3353, 0.5764], ["Si", 0.166, 0.6659, 0.5357], ["Si", 0.334, 0.001, 0.536], ["Si", 0.1672, 0.1668, 0.5356], ["Si", 0.3339, 0.5001, 0.5353], ["Si", 0.5003, 0.8338, 0.5355], ["Si", 0.4992, 0.3336, 0.5361], ["Si", 0.6667, 0.6667, 0.5357], ["Si", 0.8331, 0.0007, 0.5361], ["Si", 0.6667, 0.1676, 0.5364], ["Si", 0.8335, 0.5003, 0.5358], ["Si", 0.0006, 0.8341, 0.5349], ["Si", 0.9996, 0.3336, 0.5357], ["C", 0.1667, 0.5, 0.5224], ["C", 0.3333, 0.8333, 0.5224], ["C", 0.1667, 1.0, 0.5224], ["C", 0.3333, 0.3333, 0.5224], ["C", 0.5, 0.6667, 0.5224], ["C", 0.5, 0.1667, 0.5224], ["C", 0.6667, 0.5, 0.5224], ["C", 0.8333, 0.8333, 0.5224], ["C", 0.6667, 1.0, 0.5224], ["C", 0.8333, 0.3333, 0.5224], ["C", 0.0, 0.6667, 0.5224], ["C", 0.0, 0.1667, 0.5224], ["Si", 0.1667, 0.5, 0.4817], ["Si", 0.3333, 0.8333, 0.4817], ["Si", 0.1667, 1.0, 0.4817], ["Si", 0.3333, 0.3333, 0.4817], ["Si", 0.5, 0.6667, 0.4817], ["Si", 0.5, 0.1667, 0.4817], ["Si", 0.6667, 0.5, 0.4817], ["Si", 0.8333, 0.8333, 0.4817], ["Si", 0.6667, 1.0, 0.4817], ["Si", 0.8333, 0.3333, 0.4817], ["Si", 0.0, 0.6667, 0.4817], ["Si", 0.0, 0.1667, 0.4817], ["C", 0.1667, 0.6667, 0.4681], ["C", 0.3333, 0.0, 0.4681], ["C", 0.1667, 0.1667, 0.4681], ["C", 0.3333, 0.5, 0.4681], ["C", 0.5, 0.8333, 0.4681], ["C", 0.5, 0.3333, 0.4681], ["C", 0.6667, 0.6667, 0.4681], ["C", 0.8333, 0.0, 0.4681], ["C", 0.6667, 0.1667, 0.4681], ["C", 0.8333, 0.5, 0.4681], ["C", 0.0, 0.8333, 0.4681], ["C", 0.0, 0.3333, 0.4681], ["Si", 0.1667, 0.6667, 0.4274], ["Si", 0.3333, 0.0, 0.4274], ["Si", 0.1667, 0.1667, 0.4274], ["Si", 0.3333, 0.5, 0.4274], ["Si", 0.5, 0.8333, 0.4274], ["Si", 0.5, 0.3333, 0.4274], ["Si", 0.6667, 0.6667, 0.4274], ["Si", 0.8333, 0.0, 0.4274], ["Si", 0.6667, 0.1667, 0.4274], ["Si", 0.8333, 0.5, 0.4274], ["Si", 0.0, 0.8333, 0.4274], ["Si", 0.0, 0.3333, 0.4274], ["C", 1.0, 0.5, 0.414], ["C", 0.1667, 0.8333, 0.414], ["C", 0.0, 0.0, 0.414], ["C", 0.1667, 0.3333, 0.414], ["C", 0.3333, 0.6667, 0.414], ["C", 0.3333, 0.1667, 0.414], ["C", 0.5, 0.5, 0.414], ["C", 0.6667, 0.8333, 0.414], ["C", 0.5, 1.0, 0.414], ["C", 0.6667, 0.3333, 0.414], ["C", 0.8333, 0.6667, 0.414], ["C", 0.8333, 0.1667, 0.414], ["Si", 1.0, 0.5, 0.3732], ["Si", 0.1667, 0.8333, 0.3732], ["Si", 0.0, 0.0, 0.3732], ["Si", 0.1667, 0.3333, 0.3732], ["Si", 0.3333, 0.6667, 0.3732], ["Si", 0.3333, 0.1667, 0.3732], ["Si", 0.5, 0.5, 0.3732], ["Si", 0.6667, 0.8333, 0.3732], ["Si", 0.5, 1.0, 0.3732], ["Si", 0.6667, 0.3333, 0.3732], ["Si", 0.8333, 0.6667, 0.3732], ["Si", 0.8333, 0.1667, 0.3732], ["C", 0.1667, 0.6667, 0.3596], ["C", 0.3333, 0.0, 0.3596], ["C", 0.1667, 0.1667, 0.3596], ["C", 0.3333, 0.5, 0.3596], ["C", 0.5, 0.8333, 0.3596], ["C", 0.5, 0.3333, 0.3596], ["C", 0.6667, 0.6667, 0.3596], ["C", 0.8333, 0.0, 0.3596], ["C", 0.6667, 0.1667, 0.3596], ["C", 0.8333, 0.5, 0.3596], ["C", 0.0, 0.8333, 0.3596], ["C", 0.0, 0.3333, 0.3596], ["H", 0.1667, 0.6667, 0.3366], ["H", 0.3333, 0.0, 0.3366], ["H", 0.1667, 0.1667, 0.3366], ["H", 0.3333, 0.5, 0.3366], ["H", 0.5, 0.8333, 0.3366], ["H", 0.5, 0.3333, 0.3366], ["H", 0.6667, 0.6667, 0.3366], ["H", 0.8333, 0.0, 0.3366], ["H", 0.6667, 0.1667, 0.3366], ["H", 0.8333, 0.5, 0.3366], ["H", 0.0, 0.8333, 0.3366], ["H", 0.0, 0.3333, 0.3366], ["Si", 0.9994, 0.5, 0.0026], ["Si", 0.1647, 0.8316, 0.0009], ["Si", 0.9999, 0.0013, 0.0014], ["Si", 0.1679, 0.3341, 0.9993], ["Si", 0.3312, 0.6618, 0.9981], ["Si", 0.3341, 0.1678, 0.9981], ["Si", 0.4995, 0.5065, 1.0], ["Si", 0.6679, 0.8337, 0.002], ["Si", 0.4986, 0.9958, 0.9985], ["Si", 0.6662, 0.3307, 0.9988], ["Si", 0.831, 0.6649, 0.0026], ["Si", 0.8329, 0.1662, 0.0021], ["C", 0.1674, 0.667, 0.0137], ["C", 0.3327, 0.9994, 0.012], ["C", 0.1674, 0.1665, 0.0128], ["C", 0.3313, 0.4991, 0.0138], ["C", 0.4982, 0.8299, 0.0127], ["C", 0.5005, 0.3353, 0.0119], ["C", 0.6676, 0.6682, 0.0144], ["C", 0.8343, 0.0007, 0.0149], ["C", 0.6645, 0.1643, 0.0131], ["C", 0.831, 0.4974, 0.0143], ["C", 0.9995, 0.8342, 0.014], ["C", 0.9999, 0.3333, 0.0135], ["Si", 0.1675, 0.6671, 0.0545], ["Si", 0.3334, 0.0001, 0.0537], ["Si", 0.1674, 0.167, 0.054], ["Si", 0.3329, 0.4998, 0.0541], ["Si", 0.4992, 0.8325, 0.0539], ["Si", 0.4998, 0.3335, 0.0535], ["Si", 0.6664, 0.6667, 0.0549], ["Si", 0.8335, 0.0001, 0.0552], ["Si", 0.6658, 0.1662, 0.0541], ["Si", 0.8323, 0.4989, 0.0548], ["Si", 0.0003, 0.8339, 0.0548], ["Si", 0.0003, 0.3335, 0.0546], ["C", 0.1667, 0.5, 0.0677], ["C", 0.3333, 0.8333, 0.0677], ["C", 0.1667, 1.0, 0.0677], ["C", 0.3333, 0.3333, 0.0677], ["C", 0.5, 0.6667, 0.0677], ["C", 0.5, 0.1667, 0.0677], ["C", 0.6667, 0.5, 0.0677], ["C", 0.8333, 0.8333, 0.0677], ["C", 0.6667, 1.0, 0.0677], ["C", 0.8333, 0.3333, 0.0677], ["C", 0.0, 0.6667, 0.0677], ["C", 0.0, 0.1667, 0.0677], ["Si", 0.1667, 0.5, 0.1084], ["Si", 0.3333, 0.8333, 0.1084], ["Si", 0.1667, 1.0, 0.1084], ["Si", 0.3333, 0.3333, 0.1084], ["Si", 0.5, 0.6667, 0.1084], ["Si", 0.5, 0.1667, 0.1084], ["Si", 0.6667, 0.5, 0.1084], ["Si", 0.8333, 0.8333, 0.1084], ["Si", 0.6667, 1.0, 0.1084], ["Si", 0.8333, 0.3333, 0.1084], ["Si", 0.0, 0.6667, 0.1084], ["Si", 0.0, 0.1667, 0.1084], ["C", 0.1667, 0.6667, 0.122], ["C", 0.3333, 0.0, 0.122], ["C", 0.1667, 0.1667, 0.122], ["C", 0.3333, 0.5, 0.122], ["C", 0.5, 0.8333, 0.122], ["C", 0.5, 0.3333, 0.122], ["C", 0.6667, 0.6667, 0.122], ["C", 0.8333, 0.0, 0.122], ["C", 0.6667, 0.1667, 0.122], ["C", 0.8333, 0.5, 0.122], ["C", 0.0, 0.8333, 0.122], ["C", 0.0, 0.3333, 0.122], ["Si", 0.1667, 0.6667, 0.1627], ["Si", 0.3333, 0.0, 0.1627], ["Si", 0.1667, 0.1667, 0.1627], ["Si", 0.3333, 0.5, 0.1627], ["Si", 0.5, 0.8333, 0.1627], ["Si", 0.5, 0.3333, 0.1627], ["Si", 0.6667, 0.6667, 0.1627], ["Si", 0.8333, 0.0, 0.1627], ["Si", 0.6667, 0.1667, 0.1627], ["Si", 0.8333, 0.5, 0.1627], ["Si", 0.0, 0.8333, 0.1627], ["Si", 0.0, 0.3333, 0.1627], ["C", 1.0, 0.5, 0.1761], ["C", 0.1667, 0.8333, 0.1761], ["C", 0.0, 0.0, 0.1761], ["C", 0.1667, 0.3333, 0.1761], ["C", 0.3333, 0.6667, 0.1761], ["C", 0.3333, 0.1667, 0.1761], ["C", 0.5, 0.5, 0.1761], ["C", 0.6667, 0.8333, 0.1761], ["C", 0.5, 1.0, 0.1761], ["C", 0.6667, 0.3333, 0.1761], ["C", 0.8333, 0.6667, 0.1761], ["C", 0.8333, 0.1667, 0.1761], ["Si", 1.0, 0.5, 0.2169], ["Si", 0.1667, 0.8333, 0.2169], ["Si", 0.0, 0.0, 0.2169], ["Si", 0.1667, 0.3333, 0.2169], ["Si", 0.3333, 0.6667, 0.2169], ["Si", 0.3333, 0.1667, 0.2169], ["Si", 0.5, 0.5, 0.2169], ["Si", 0.6667, 0.8333, 0.2169], ["Si", 0.5, 1.0, 0.2169], ["Si", 0.6667, 0.3333, 0.2169], ["Si", 0.8333, 0.6667, 0.2169], ["Si", 0.8333, 0.1667, 0.2169], ["C", 0.1667, 0.6667, 0.2304], ["C", 0.3333, 0.0, 0.2304], ["C", 0.1667, 0.1667, 0.2304], ["C", 0.3333, 0.5, 0.2304], ["C", 0.5, 0.8333, 0.2304], ["C", 0.5, 0.3333, 0.2304], ["C", 0.6667, 0.6667, 0.2304], ["C", 0.8333, 0.0, 0.2304], ["C", 0.6667, 0.1667, 0.2304], ["C", 0.8333, 0.5, 0.2304], ["C", 0.0, 0.8333, 0.2304], ["C", 0.0, 0.3333, 0.2304], ["H", 0.1667, 0.6667, 0.2535], ["H", 0.3333, 0.0, 0.2535], ["H", 0.1667, 0.1667, 0.2535], ["H", 0.3333, 0.5, 0.2535], ["H", 0.5, 0.8333, 0.2535], ["H", 0.5, 0.3333, 0.2535], ["H", 0.6667, 0.6667, 0.2535], ["H", 0.8333, 0.0, 0.2535], ["H", 0.6667, 0.1667, 0.2535], ["H", 0.8333, 0.5, 0.2535], ["H", 0.0, 0.8333, 0.2535], ["H", 0.0, 0.3333, 0.2535], ["Si", 0.8351, 0.0027, 0.953], ["Si", 0.0992, 0.7051, 0.7813], ["O", 0.6638, 0.3627, 0.6249], ["O", 0.7804, 0.3072, 0.6698], ["Si", 0.2372, 0.1598, 0.833], ["O", 0.5022, 0.5332, 0.626], ["O", 0.4235, 0.5292, 0.8209], ["O", 0.0164, 0.6279, 0.8116], ["Nd", 0.6362, 0.1255, 0.9274], ["Si", 0.91, 0.3309, 0.6482], ["Si", 0.8695, 0.6802, 0.9], ["O", 0.0018, 0.6003, 0.7548], ["Si", 0.0035, 0.1191, 0.7187], ["Nd", 0.9157, 0.9239, 0.7884], ["Nd", 0.4137, 0.3037, 0.7303], ["O", 0.9804, 0.0005, 0.9645], ["O", 0.0066, 0.0025, 0.7402], ["O", 0.8231, 0.7953, 0.8308], ["Si", 0.4915, 0.6735, 0.6381], ["O", 0.2858, 0.4608, 0.7729], ["O", 0.0427, 0.363, 0.669], ["O", 0.6949, 0.8547, 0.9662], ["O", 0.6423, 0.393, 0.835], ["O", 0.2337, 0.8992, 0.8912], ["Nd", 0.6956, 0.929, 0.6841], ["O", 0.3001, 0.6887, 0.9067], ["O", 0.8807, 0.6272, 0.8686], ["O", 0.7017, 0.6013, 0.9099], ["O", 0.6354, 0.7791, 0.8776], ["O", 0.4995, 0.9903, 0.9636], ["O", 0.6709, 0.3239, 0.9636], ["O", 0.5068, 0.3999, 0.779], ["Nd", 0.5423, 0.1675, 0.8518], ["O", 0.5291, 0.0096, 0.6989], ["O", 0.3786, 0.462, 0.9033], ["O", 0.4815, 0.7002, 0.6713], ["O", 0.5026, 0.9925, 0.6256], ["O", 0.5109, 0.539, 0.9658], ["O", 0.1608, 0.3345, 0.9647], ["Nd", 0.356, 0.6588, 0.7429], ["O", 0.3192, 0.08, 0.6937], ["Si", 0.8063, 0.1875, 0.8162], ["Nd", 0.6278, 0.5877, 0.8517], ["Nd", 0.0808, 0.8195, 0.8453], ["O", 0.2545, 0.713, 0.7836], ["O", 0.7806, 0.7094, 0.7567], ["O", 0.9562, 0.5857, 0.6914], ["Si", 0.3773, 0.9919, 0.7131], ["O", 0.3458, 0.6656, 0.6237], ["O", 0.1965, 0.5449, 0.7096], ["O", 0.066, 0.0517, 0.8385], ["Si", 0.3296, 0.8201, 0.8849], ["O", 0.7919, 0.0024, 0.9202], ["O", 0.2578, 0.8211, 0.7136], ["Nd", 0.1746, 0.0174, 0.9249], ["O", 0.9713, 0.6366, 0.9207], ["O", 0.8753, 0.1523, 0.7289], ["O", 0.5144, 0.561, 0.7308], ["Nd", 0.1839, 0.527, 0.8244], ["O", 0.9496, 0.857, 0.9006], ["Nd", 0.1887, 0.6509, 0.6703], ["Si", 0.3797, 0.4179, 0.7939], ["O", 0.0943, 0.8535, 0.7789], ["O", 0.2742, 0.7528, 0.8527], ["O", 0.0284, 0.8442, 0.6708], ["O", 0.4993, 0.9411, 0.8917], ["O", 0.9487, 0.0537, 0.6859], ["O", 0.2527, 0.2533, 0.8046], ["Si", 0.9847, 0.6565, 0.9547], ["O", 0.7307, 0.3173, 0.7475], ["O", 0.1757, 0.3393, 0.6234], ["O", 0.1311, 0.8084, 0.9646], ["O", 0.8636, 0.7017, 0.6245], ["O", 0.309, 0.0588, 0.8316], ["O", 0.3321, 0.1669, 0.9629], ["Nd", 0.6477, 0.0832, 0.7565], ["O", 0.9991, 0.5188, 0.9664], ["O", 0.9434, 0.3444, 0.81], ["O", 0.0131, 0.9876, 0.6246], ["Nd", 0.9465, 0.4012, 0.7196], ["O", 0.9797, 0.4798, 0.6266], ["Si", 0.0156, 0.8441, 0.6376], ["O", 0.8478, 0.1881, 0.6266], ["Nd", 0.1536, 0.4729, 0.9295], ["O", 0.5326, 0.2262, 0.9015], ["O", 0.8449, 0.6606, 0.967], ["O", 0.147, 0.2002, 0.9044], ["Nd", 0.1722, 0.2107, 0.6614], ["O", 0.6437, 0.8156, 0.6258], ["Nd", 0.7427, 0.5356, 0.668], ["Si", 0.671, 0.7044, 0.7319], ["O", 0.3294, 0.1693, 0.6264], ["O", 0.1496, 0.8282, 0.6238], ["Nd", 0.0117, 0.7963, 0.7221], ["O", 0.3214, 0.2766, 0.8595], ["O", 0.4225, 0.0705, 0.7441], ["O", 0.661, 0.1876, 0.8032], ["O", 0.8047, 0.0591, 0.797], ["Nd", 0.7575, 0.4465, 0.7899], ["Nd", 0.5352, 0.7313, 0.9208], ["Nd", 0.5232, 0.3864, 0.9334], ["O", 0.3209, 0.6509, 0.9634], ["Nd", 0.5143, 0.1649, 0.6578], ["O", 0.5347, 0.3663, 0.6866], ["Nd", 0.8459, 0.9798, 0.8682], ["Si", 0.2483, 0.3356, 0.8832], ["O", 0.7569, 0.7331, 0.701], ["O", 0.7691, 0.142, 0.85], ["O", 0.8354, 0.1471, 0.9662], ["O", 0.6341, 0.8396, 0.7341], ["O", 0.1548, 0.4025, 0.8701], ["O", 0.1691, 0.2506, 0.7139]]}, "structure_after_r2scan": {"lattice_angstrom": [[9.228, 5.328, 0.0], [-9.228, 5.328, 0.0], [0.0, 0.0, 46.441]], "sites_fractional": [["Si", 0.9975, 0.4967, 0.5909], ["Si", 0.1694, 0.8349, 0.5888], ["Si", 0.0044, 0.002, 0.5889], ["Si", 0.1694, 0.335, 0.5898], ["Si", 0.3339, 0.6667, 0.5885], ["Si", 0.3337, 0.1675, 0.5922], ["Si", 0.4999, 0.5026, 0.5902], ["Si", 0.6654, 0.834, 0.5903], ["Si", 0.5017, 0.0009, 0.5915], ["Si", 0.6662, 0.34, 0.5912], ["Si", 0.8378, 0.6715, 0.5892], ["Si", 0.8362, 0.1726, 0.5911], ["C", 0.1656, 0.665, 0.5775], ["C", 0.3353, 0.0017, 0.5771], ["C", 0.1683, 0.1674, 0.5765], ["C", 0.335, 0.5017, 0.5758], ["C", 0.501, 0.8345, 0.5763], ["C", 0.4984, 0.3354, 0.5774], ["C", 0.6693, 0.6688, 0.577], ["C", 0.8341, 0.002, 0.5786], ["C", 0.6686, 0.171, 0.5778], ["C", 0.8354, 0.5035, 0.5771], ["C", 0.0025, 0.8356, 0.5753], ["C", 0.0014, 0.3349, 0.5765], ["Si", 0.1662, 0.6658, 0.536], ["Si", 0.3339, 0.0008, 0.5364], ["Si", 0.1674, 0.1666, 0.536], ["Si", 0.3337, 0.4999, 0.5356], ["Si", 0.5003, 0.8337, 0.5359], ["Si", 0.4991, 0.3334, 0.5364], ["Si", 0.6669, 0.6667, 0.536], ["Si", 0.8331, 0.0005, 0.5364], ["Si", 0.6669, 0.1677, 0.5367], ["Si", 0.8336, 0.5003, 0.5361], ["Si", 0.0006, 0.8339, 0.5353], ["Si", 0.9999, 0.3336, 0.536], ["C", 0.1667, 0.5, 0.5224], ["C", 0.3333, 0.8333, 0.5224], ["C", 0.1667, 1.0, 0.5224], ["C", 0.3333, 0.3333, 0.5224], ["C", 0.5, 0.6667, 0.5224], ["C", 0.5, 0.1667, 0.5224], ["C", 0.6667, 0.5, 0.5224], ["C", 0.8333, 0.8333, 0.5224], ["C", 0.6667, 1.0, 0.5224], ["C", 0.8333, 0.3333, 0.5224], ["C", 0.0, 0.6667, 0.5224], ["C", 0.0, 0.1667, 0.5224], ["Si", 0.1667, 0.5, 0.4817], ["Si", 0.3333, 0.8333, 0.4817], ["Si", 0.1667, 1.0, 0.4817], ["Si", 0.3333, 0.3333, 0.4817], ["Si", 0.5, 0.6667, 0.4817], ["Si", 0.5, 0.1667, 0.4817], ["Si", 0.6667, 0.5, 0.4817], ["Si", 0.8333, 0.8333, 0.4817], ["Si", 0.6667, 1.0, 0.4817], ["Si", 0.8333, 0.3333, 0.4817], ["Si", 0.0, 0.6667, 0.4817], ["Si", 0.0, 0.1667, 0.4817], ["C", 0.1667, 0.6667, 0.4681], ["C", 0.3333, 0.0, 0.4681], ["C", 0.1667, 0.1667, 0.4681], ["C", 0.3333, 0.5, 0.4681], ["C", 0.5, 0.8333, 0.4681], ["C", 0.5, 0.3333, 0.4681], ["C", 0.6667, 0.6667, 0.4681], ["C", 0.8333, 0.0, 0.4681], ["C", 0.6667, 0.1667, 0.4681], ["C", 0.8333, 0.5, 0.4681], ["C", 0.0, 0.8333, 0.4681], ["C", 0.0, 0.3333, 0.4681], ["Si", 0.1667, 0.6667, 0.4274], ["Si", 0.3333, 0.0, 0.4274], ["Si", 0.1667, 0.1667, 0.4274], ["Si", 0.3333, 0.5, 0.4274], ["Si", 0.5, 0.8333, 0.4274], ["Si", 0.5, 0.3333, 0.4274], ["Si", 0.6667, 0.6667, 0.4274], ["Si", 0.8333, 0.0, 0.4274], ["Si", 0.6667, 0.1667, 0.4274], ["Si", 0.8333, 0.5, 0.4274], ["Si", 0.0, 0.8333, 0.4274], ["Si", 0.0, 0.3333, 0.4274], ["C", 1.0, 0.5, 0.414], ["C", 0.1667, 0.8333, 0.414], ["C", 0.0, 0.0, 0.414], ["C", 0.1667, 0.3333, 0.414], ["C", 0.3333, 0.6667, 0.414], ["C", 0.3333, 0.1667, 0.414], ["C", 0.5, 0.5, 0.414], ["C", 0.6667, 0.8333, 0.414], ["C", 0.5, 1.0, 0.414], ["C", 0.6667, 0.3333, 0.414], ["C", 0.8333, 0.6667, 0.414], ["C", 0.8333, 0.1667, 0.414], ["Si", 1.0, 0.5, 0.3732], ["Si", 0.1667, 0.8333, 0.3732], ["Si", 0.0, 0.0, 0.3732], ["Si", 0.1667, 0.3333, 0.3732], ["Si", 0.3333, 0.6667, 0.3732], ["Si", 0.3333, 0.1667, 0.3732], ["Si", 0.5, 0.5, 0.3732], ["Si", 0.6667, 0.8333, 0.3732], ["Si", 0.5, 1.0, 0.3732], ["Si", 0.6667, 0.3333, 0.3732], ["Si", 0.8333, 0.6667, 0.3732], ["Si", 0.8333, 0.1667, 0.3732], ["C", 0.1667, 0.6667, 0.3596], ["C", 0.3333, 0.0, 0.3596], ["C", 0.1667, 0.1667, 0.3596], ["C", 0.3333, 0.5, 0.3596], ["C", 0.5, 0.8333, 0.3596], ["C", 0.5, 0.3333, 0.3596], ["C", 0.6667, 0.6667, 0.3596], ["C", 0.8333, 0.0, 0.3596], ["C", 0.6667, 0.1667, 0.3596], ["C", 0.8333, 0.5, 0.3596], ["C", 0.0, 0.8333, 0.3596], ["C", 0.0, 0.3333, 0.3596], ["H", 0.1667, 0.6667, 0.3366], ["H", 0.3333, 0.0, 0.3366], ["H", 0.1667, 0.1667, 0.3366], ["H", 0.3333, 0.5, 0.3366], ["H", 0.5, 0.8333, 0.3366], ["H", 0.5, 0.3333, 0.3366], ["H", 0.6667, 0.6667, 0.3366], ["H", 0.8333, 0.0, 0.3366], ["H", 0.6667, 0.1667, 0.3366], ["H", 0.8333, 0.5, 0.3366], ["H", 0.0, 0.8333, 0.3366], ["H", 0.0, 0.3333, 0.3366], ["Si", 0.9982, 0.4976, 0.0021], ["Si", 0.1623, 0.8283, 0.0004], ["Si", 0.9981, 0.0001, 0.0011], ["Si", 0.1661, 0.3333, 0.9984], ["Si", 0.3331, 0.6617, 0.9983], ["Si", 0.331, 0.1645, 0.9973], ["Si", 0.4994, 0.5026, 0.9989], ["Si", 0.6669, 0.8323, 0.0017], ["Si", 0.4965, 0.9945, 0.9981], ["Si", 0.6643, 0.3273, 0.9982], ["Si", 0.8297, 0.6628, 0.0022], ["Si", 0.8305, 0.164, 0.0016], ["C", 0.1667, 0.665, 0.0134], ["C", 0.33, 0.9968, 0.0118], ["C", 0.1659, 0.1655, 0.0124], ["C", 0.3319, 0.4974, 0.0134], ["C", 0.4985, 0.8301, 0.0128], ["C", 0.4985, 0.3319, 0.0116], ["C", 0.6661, 0.6662, 0.014], ["C", 0.8329, 0.9991, 0.0148], ["C", 0.6632, 0.1623, 0.0131], ["C", 0.83, 0.4954, 0.014], ["C", 0.9982, 0.8329, 0.0137], ["C", 0.9979, 0.3312, 0.0133], ["Si", 0.1675, 0.6667, 0.0541], ["Si", 0.3327, 0.9995, 0.0534], ["Si", 0.1673, 0.167, 0.0536], ["Si", 0.3331, 0.4993, 0.0537], ["Si", 0.4994, 0.8325, 0.0537], ["Si", 0.4992, 0.3328, 0.0531], ["Si", 0.6661, 0.6663, 0.0545], ["Si", 0.8332, 0.9999, 0.0549], ["Si", 0.6656, 0.1658, 0.0538], ["Si", 0.832, 0.4983, 0.0545], ["Si", 0.0001, 0.8338, 0.0545], ["Si", 0.9998, 0.3331, 0.0542], ["C", 0.1667, 0.5, 0.0677], ["C", 0.3333, 0.8333, 0.0677], ["C", 0.1667, 1.0, 0.0677], ["C", 0.3333, 0.3333, 0.0677], ["C", 0.5, 0.6667, 0.0677], ["C", 0.5, 0.1667, 0.0677], ["C", 0.6667, 0.5, 0.0677], ["C", 0.8333, 0.8333, 0.0677], ["C", 0.6667, 1.0, 0.0677], ["C", 0.8333, 0.3333, 0.0677], ["C", 0.0, 0.6667, 0.0677], ["C", 0.0, 0.1667, 0.0677], ["Si", 0.1667, 0.5, 0.1084], ["Si", 0.3333, 0.8333, 0.1084], ["Si", 0.1667, 1.0, 0.1084], ["Si", 0.3333, 0.3333, 0.1084], ["Si", 0.5, 0.6667, 0.1084], ["Si", 0.5, 0.1667, 0.1084], ["Si", 0.6667, 0.5, 0.1084], ["Si", 0.8333, 0.8333, 0.1084], ["Si", 0.6667, 1.0, 0.1084], ["Si", 0.8333, 0.3333, 0.1084], ["Si", 0.0, 0.6667, 0.1084], ["Si", 0.0, 0.1667, 0.1084], ["C", 0.1667, 0.6667, 0.122], ["C", 0.3333, 0.0, 0.122], ["C", 0.1667, 0.1667, 0.122], ["C", 0.3333, 0.5, 0.122], ["C", 0.5, 0.8333, 0.122], ["C", 0.5, 0.3333, 0.122], ["C", 0.6667, 0.6667, 0.122], ["C", 0.8333, 0.0, 0.122], ["C", 0.6667, 0.1667, 0.122], ["C", 0.8333, 0.5, 0.122], ["C", 0.0, 0.8333, 0.122], ["C", 0.0, 0.3333, 0.122], ["Si", 0.1667, 0.6667, 0.1627], ["Si", 0.3333, 0.0, 0.1627], ["Si", 0.1667, 0.1667, 0.1627], ["Si", 0.3333, 0.5, 0.1627], ["Si", 0.5, 0.8333, 0.1627], ["Si", 0.5, 0.3333, 0.1627], ["Si", 0.6667, 0.6667, 0.1627], ["Si", 0.8333, 0.0, 0.1627], ["Si", 0.6667, 0.1667, 0.1627], ["Si", 0.8333, 0.5, 0.1627], ["Si", 0.0, 0.8333, 0.1627], ["Si", 0.0, 0.3333, 0.1627], ["C", 1.0, 0.5, 0.1761], ["C", 0.1667, 0.8333, 0.1761], ["C", 0.0, 0.0, 0.1761], ["C", 0.1667, 0.3333, 0.1761], ["C", 0.3333, 0.6667, 0.1761], ["C", 0.3333, 0.1667, 0.1761], ["C", 0.5, 0.5, 0.1761], ["C", 0.6667, 0.8333, 0.1761], ["C", 0.5, 1.0, 0.1761], ["C", 0.6667, 0.3333, 0.1761], ["C", 0.8333, 0.6667, 0.1761], ["C", 0.8333, 0.1667, 0.1761], ["Si", 1.0, 0.5, 0.2169], ["Si", 0.1667, 0.8333, 0.2169], ["Si", 0.0, 0.0, 0.2169], ["Si", 0.1667, 0.3333, 0.2169], ["Si", 0.3333, 0.6667, 0.2169], ["Si", 0.3333, 0.1667, 0.2169], ["Si", 0.5, 0.5, 0.2169], ["Si", 0.6667, 0.8333, 0.2169], ["Si", 0.5, 1.0, 0.2169], ["Si", 0.6667, 0.3333, 0.2169], ["Si", 0.8333, 0.6667, 0.2169], ["Si", 0.8333, 0.1667, 0.2169], ["C", 0.1667, 0.6667, 0.2304], ["C", 0.3333, 0.0, 0.2304], ["C", 0.1667, 0.1667, 0.2304], ["C", 0.3333, 0.5, 0.2304], ["C", 0.5, 0.8333, 0.2304], ["C", 0.5, 0.3333, 0.2304], ["C", 0.6667, 0.6667, 0.2304], ["C", 0.8333, 0.0, 0.2304], ["C", 0.6667, 0.1667, 0.2304], ["C", 0.8333, 0.5, 0.2304], ["C", 0.0, 0.8333, 0.2304], ["C", 0.0, 0.3333, 0.2304], ["H", 0.1667, 0.6667, 0.2535], ["H", 0.3333, 0.0, 0.2535], ["H", 0.1667, 0.1667, 0.2535], ["H", 0.3333, 0.5, 0.2535], ["H", 0.5, 0.8333, 0.2535], ["H", 0.5, 0.3333, 0.2535], ["H", 0.6667, 0.6667, 0.2535], ["H", 0.8333, 0.0, 0.2535], ["H", 0.6667, 0.1667, 0.2535], ["H", 0.8333, 0.5, 0.2535], ["H", 0.0, 0.8333, 0.2535], ["H", 0.0, 0.3333, 0.2535], ["Si", 0.8332, 0.0003, 0.9519], ["Si", 0.0982, 0.6765, 0.7839], ["O", 0.6656, 0.3615, 0.6256], ["O", 0.7858, 0.3098, 0.6701], ["Si", 0.2375, 0.146, 0.8363], ["O", 0.5026, 0.5315, 0.626], ["O", 0.4066, 0.5049, 0.8125], ["O", 0.0133, 0.5902, 0.8137], ["Nd", 0.6334, 0.1112, 0.927], ["Si", 0.9157, 0.3311, 0.6485], ["Si", 0.8561, 0.677, 0.9016], ["O", 0.9995, 0.5942, 0.7556], ["Si", 0.009, 0.1094, 0.7173], ["Nd", 0.9377, 0.9247, 0.7883], ["Nd", 0.4148, 0.2906, 0.7284], ["O", 0.9779, 0.9995, 0.9643], ["O", 0.0116, 0.9894, 0.7384], ["O", 0.7944, 0.7921, 0.8254], ["Si", 0.4919, 0.6703, 0.6384], ["O", 0.2854, 0.3852, 0.7621], ["O", 0.048, 0.3638, 0.6698], ["O", 0.6934, 0.8517, 0.9656], ["O", 0.6519, 0.4015, 0.8335], ["O", 0.2192, 0.8744, 0.8937], ["Nd", 0.6933, 0.9091, 0.6863], ["O", 0.3361, 0.7028, 0.9079], ["O", 0.879, 0.6675, 0.8679], ["O", 0.6888, 0.5798, 0.9115], ["O", 0.6281, 0.7548, 0.8785], ["O", 0.4932, 0.9887, 0.9634], ["O", 0.6659, 0.3166, 0.9632], ["O", 0.5044, 0.3571, 0.7785], ["Nd", 0.5747, 0.1766, 0.8511], ["O", 0.54, 0.0034, 0.6966], ["O", 0.3614, 0.4355, 0.9085], ["O", 0.4798, 0.6902, 0.6719], ["O", 0.5035, 0.9967, 0.6258], ["O", 0.515, 0.5273, 0.9645], ["O", 0.1559, 0.3361, 0.9641], ["Nd", 0.3611, 0.6159, 0.7469], ["O", 0.3366, 0.0803, 0.6936], ["Si", 0.8314, 0.1727, 0.8156], ["Nd", 0.6209, 0.5895, 0.8456], ["Nd", 0.0991, 0.8069, 0.8439], ["O", 0.2466, 0.6675, 0.7848], ["O", 0.7993, 0.7105, 0.7577], ["O", 0.9677, 0.5842, 0.6909], ["Si", 0.3896, 0.9839, 0.712], ["O", 0.346, 0.6643, 0.6245], ["O", 0.2, 0.5365, 0.7134], ["O", 0.067, 0.0216, 0.8405], ["Si", 0.3379, 0.8222, 0.8857], ["O", 0.7866, 0.0013, 0.9192], ["O", 0.2603, 0.8163, 0.711], ["Nd", 0.1577, 0.9953, 0.9264], ["O", 0.9605, 0.6235, 0.9196], ["O", 0.8892, 0.1524, 0.7289], ["O", 0.5343, 0.5478, 0.7336], ["Nd", 0.188, 0.5116, 0.8296], ["O", 0.9231, 0.8468, 0.9102], ["Nd", 0.1991, 0.6387, 0.6726], ["Si", 0.368, 0.3708, 0.79], ["O", 0.1054, 0.8326, 0.7883], ["O", 0.2744, 0.7405, 0.8544], ["O", 0.0307, 0.8467, 0.6717], ["O", 0.5, 0.9627, 0.8871], ["O", 0.9438, 0.0477, 0.6847], ["O", 0.248, 0.2134, 0.8045], ["Si", 0.9782, 0.6486, 0.9536], ["O", 0.7419, 0.314, 0.7461], ["O", 0.1754, 0.3356, 0.624], ["O", 0.1253, 0.8011, 0.9639], ["O", 0.8625, 0.6995, 0.6254], ["O", 0.3274, 0.0625, 0.84], ["O", 0.3254, 0.1588, 0.9619], ["Nd", 0.6673, 0.0854, 0.7562], ["O", 0.9984, 0.5147, 0.9656], ["O", 0.9931, 0.3075, 0.8156], ["O", 0.0152, 0.9852, 0.625], ["Nd", 0.9504, 0.3966, 0.7188], ["O", 0.9834, 0.4799, 0.627], ["Si", 0.0163, 0.8409, 0.6385], ["O", 0.8515, 0.1891, 0.6268], ["Nd", 0.168, 0.4918, 0.9301], ["O", 0.5815, 0.2491, 0.8991], ["O", 0.8425, 0.6564, 0.9668], ["O", 0.1346, 0.1657, 0.9023], ["Nd", 0.1663, 0.1946, 0.6601], ["O", 0.6424, 0.8138, 0.6263], ["Nd", 0.754, 0.5297, 0.6676], ["Si", 0.6844, 0.6974, 0.733], ["O", 0.3326, 0.1666, 0.6273], ["O", 0.1486, 0.8247, 0.6243], ["Nd", 0.0178, 0.7827, 0.7214], ["O", 0.3025, 0.2883, 0.8581], ["O", 0.4367, 0.0561, 0.7436], ["O", 0.7063, 0.208, 0.8028], ["O", 0.8127, 0.048, 0.7927], ["Nd", 0.7526, 0.4415, 0.7872], ["Nd", 0.5458, 0.7016, 0.9235], ["Nd", 0.517, 0.362, 0.9325], ["O", 0.331, 0.654, 0.9636], ["Nd", 0.5228, 0.1674, 0.6583], ["O", 0.5461, 0.3668, 0.6863], ["Nd", 0.8408, 0.9511, 0.8682], ["Si", 0.2321, 0.3206, 0.8867], ["O", 0.7655, 0.7222, 0.7016], ["O", 0.7726, 0.1109, 0.8481], ["O", 0.8286, 0.1413, 0.9656], ["O", 0.6336, 0.8236, 0.7345], ["O", 0.1443, 0.404, 0.8788], ["O", 0.1768, 0.2327, 0.7104]]}, "definitions": "The barrier for holes is the channel's valence edge less the insulator's, and that for electrons is the insulator's conduction edge less the channel's. By our own rule, the glass's valence edge passes over one filled level for every 20 anions, which in oxides usually puts it 0.2 to 0.7 eV under the highest, and with nitrogen can put it further. Its conduction edge passes over up to as many empty levels that are spread over fewer than ten atoms.", "run_times": ["r²SCAN and HSE06 on the channel's crystal in our DFT code (8 atoms): 8 s on 16 vCPUs (Intel Xeon).", "melt, quench and vibrations of the glass with PET-MAD, 6 runs (100 atoms): 1,886 to 2,344 s each on 4 vCPUs (AMD EPYC).", "r²SCAN relaxation of the glass in our DFT code, 6 runs (100 atoms): 106 to 655 s each on 16 vCPUs (AMD EPYC, Intel Xeon).", "levels of the glass in our DFT code, once with HSE06 and twice with dielectric-dependent PBE0, 6 runs (100 atoms): 160 to 350 s each on 16 vCPUs (AMD EPYC, Intel Xeon).", "melt and quench of the insulator on the channel with PET-MAD, 10 runs (280 atoms): 775 to 2,357 s each on 16 vCPUs (AMD EPYC, Intel Xeon).", "r²SCAN relaxation of the stack in our DFT code, 10 runs (376 atoms): 218 to 390 s each on 16 vCPUs (AMD EPYC, Intel Xeon)."]}